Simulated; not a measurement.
{"series": "Capture at the levels of S_O–S_O in wurtzite ZnO", "what_changes": "the charge", "about": "These values are gathered from the members' own records, and the series may have further members that aren't given here. A pair of members is compared in the methods that have both. The methods disagree on it if two put it in opposite orders, each by more than any stated margin, and it's otherwise too close to tell if one is within that margin. Signs are counted likewise. A percentage is null where the mean size is within the margin. Agreement between methods doesn't show that they're right.", "quantities": [{"quantity": "the level above the valence band, in eV", "methods_and_checks": ["DFT, in supercells of 120 to 224 sites, with the screened hybrid HSE06, r²SCAN with 1/ε∞ of exact exchange (DD-r²SCAN), the middle-range hybrid HISS and plain r²SCAN. Each has its own band edges and its own curves, along the line between the two charges' minima. A small v is a vacancy. HSE06's levels passed their lab check, missing 55 measured ones, mostly in Si, Ge and GaN, by 0.13 eV on average (10% of the gap), while HISS's and r²SCAN's failed it. HSE06's differences within a host missed by 0.14 eV, nearly their own mean size, its only three in oxides were about 0.4 eV too shallow, and no gate oxide or silicon nitride was checked."], "members": [{"member": "(+2/+1)", "note": "+1 is never the stable charge. Its own record has further notes. It's outside the gap in r²SCAN.", "HSE06": 0.71, "DD-r²SCAN": 1.04, "HISS": 1.22, "r²SCAN": -0.53}, {"member": "(+1/0)", "note": "+1 is never the stable charge. Its own record has further notes. It's outside the gap in r²SCAN.", "HSE06": 0.45, "DD-r²SCAN": 0.82, "HISS": 0.8, "r²SCAN": -0.1}], "agreement": {"margin": 0.03, "all methods": {"on_each_member's_sign": {"agree": 0}, "on_each_pair's_order": {"agree": 0}}, "DD-r²SCAN against HSE06": {"on_each_member's_sign": {"disagree": 0}, "on_each_pair's_order": {"disagree": 0}, "mean_difference": 0.35, "mean_absolute_difference_as_percent_of_the_mean_size": 60.3, "mean_absolute_difference_in_changes_between_members_as_percent_of_their_mean_size": 15.4}, "HISS against HSE06": {"on_each_member's_sign": {"disagree": 0}, "on_each_pair's_order": {"disagree": 0}, "mean_difference": 0.43, "mean_absolute_difference_as_percent_of_the_mean_size": 74.1, "mean_absolute_difference_in_changes_between_members_as_percent_of_their_mean_size": 61.5}, "r²SCAN against HSE06": {"on_each_member's_sign": {"agree": 0}, "on_each_pair's_order": {"agree": 0}, "mean_difference": -0.895, "mean_absolute_difference_as_percent_of_the_mean_size": 154.3, "mean_absolute_difference_in_changes_between_members_as_percent_of_their_mean_size": 265.4}}}, {"quantity": "the mean of the two charges' relaxation energies, in eV", "methods_and_checks": ["DFT, in supercells of 120 to 224 sites, with the screened hybrid HSE06, r²SCAN with 1/ε∞ of exact exchange (DD-r²SCAN), the middle-range hybrid HISS and plain r²SCAN. Each has its own band edges and its own curves, along the line between the two charges' minima. A small v is a vacancy. These missed their lab check: 20 in HSE06, mostly in GaN, were too large by 0.17 eV on average (53% of their mean), as an offset and not a factor, though changes within a host were good to 28%."], "members": [{"member": "(+2/+1)", "note": "+1 is never the stable charge. Its own record has further notes. HSE06's, DD-r²SCAN's, HISS's and r²SCAN's rest on an extended curve.", "HSE06": 1.7, "DD-r²SCAN": 1.82, "HISS": 2.04}, {"member": "(+1/0)", "note": "+1 is never the stable charge. Its own record has further notes. r²SCAN's rests on an extended curve.", "HSE06": 0.66, "DD-r²SCAN": 0.71, "HISS": 0.79, "r²SCAN": 0.27}]}, {"quantity": "the classical barrier to capturing an electron, in eV, where the level is in the gap and the curves give one under 2.5", "methods_and_checks": ["DFT, in supercells of 120 to 224 sites, with the screened hybrid HSE06, r²SCAN with 1/ε∞ of exact exchange (DD-r²SCAN), the middle-range hybrid HISS and plain r²SCAN. Each has its own band edges and its own curves, along the line between the two charges' minima. A small v is a vacancy. These missed their lab check: half of 16 in HSE06 were 0.12 to 2.3 eV where the measured activation energy is under 0.09, so a high one doesn't show that the real capture is slow."], "members": [{"member": "(+2/+1)", "note": "+1 is never the stable charge. Its own record has further notes. HSE06's and HISS's rest on an extended curve.", "HSE06": 0.0, "HISS": 0.0}, {"member": "(+1/0)", "note": "+1 is never the stable charge. Its own record has further notes."}]}, {"quantity": "the classical barrier to capturing a hole, in eV, where the level is in the gap and the curves give one under 2.5", "methods_and_checks": ["DFT, in supercells of 120 to 224 sites, with the screened hybrid HSE06, r²SCAN with 1/ε∞ of exact exchange (DD-r²SCAN), the middle-range hybrid HISS and plain r²SCAN. Each has its own band edges and its own curves, along the line between the two charges' minima. A small v is a vacancy. These missed their lab check: half of 16 in HSE06 were 0.12 to 2.3 eV where the measured activation energy is under 0.09, so a high one doesn't show that the real capture is slow."], "members": [{"member": "(+2/+1)", "note": "+1 is never the stable charge. Its own record has further notes."}, {"member": "(+1/0)", "note": "+1 is never the stable charge. Its own record has further notes. DD-r²SCAN's and HISS's rest on an extended curve.", "HSE06": 0.0, "DD-r²SCAN": 0.03, "HISS": 0.01}]}]}